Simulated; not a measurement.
{"formula": "Sc4MnPt5", "space_group": "P4/mmm", "property": "relaxed structure and formation energy", "method": {"name": "r²SCAN", "program": "our DFT code", "known_error": "On magnetic metals in our tests, it missed measured formation enthalpies by 0.08 eV per atom and volumes by 2% on average. Its competing phases and elements may have used any of our builds. Put on one zero, their energies agreed within 0.13 meV per atom in nine of ten, but about one magnetic run in fifty ended in another state."}, "notes": ["A learned potential took the relaxation's first steps, and DFT finished it. No distortion of lower symmetry was looked for, except any that an order of spins or orbitals brings, so the crystal may be unstable against one.", "The values with spin–orbit coupling rest on a further run, with no atom moved and the spins started along c. All the others leave it out. In our tests on six compounds, our DFT code and VASP differed by 0.01 eV per atom on average in the coupling's effect on the formation energy.", "The hull is built from a list of measured and predicted phases of these elements, in the same method. Most of those were relaxed by a learned potential and then loosely by DFT, which in a few left the potential's cell as it was.", "In our tests the cohesive energies of 22 transition metals missed by 0.4 eV per atom on average, and a compound carries its elements' errors in proportion.", "The states at the Fermi level are averaged over about 0.1 eV.", "A label such as Sc1 counts that element's sites, in the structure's order.", "The formation energy is relative to hcp Sc (ferromagnetic in r²SCAN, unlike the real metal; the moments lower that metal by about 40 meV per Sc atom), antiferromagnetic δ-Mn (lower in r²SCAN than its usual form) and fcc Pt.", "Our list of phases has no other structure of this formula, so none was compared.", "r²SCAN can give a metal moments that are too large, or that the real one lacks, and can choose the wrong order."], "caution": "Some of these results are doubtful; see the notes after them.", "structure": {"cell": {"a": 3.272, "c": 16.05}, "sites": [["Sc", "2g", 0, 0, 0.1903], ["Sc", "2g", 0, 0, 0.3964], ["Mn", "1a", 0, 0, 0], ["Pt", "1d", 0.5, 0.5, 0.5], ["Pt", "2h", 0.5, 0.5, 0.0925], ["Pt", "2h", 0.5, 0.5, 0.2929]], "relaxed_in": "r²SCAN", "before_relaxation": {"source": "a calculated one from the Alexandria database", "space_group": "P4/mmm", "cell": {"a": 3.278, "c": 16.19}, "sites": [["Sc", "2g", 0, 0, 0.1888], ["Sc", "2g", 0, 0, 0.3958], ["Mn", "1a", 0, 0, 0], ["Pt", "1d", 0.5, 0.5, 0.5], ["Pt", "2h", 0.5, 0.5, 0.0915], ["Pt", "2h", 0.5, 0.5, 0.2917]]}}, "values": {"formation_energy_eV_per_atom": -1.185, "energy_above_hull_meV_per_atom": 26, "cohesive_energy_eV_per_atom": 5.96, "band_gap_eV": 0.0, "states_at_fermi_level_per_eV_per_atom": 0.46, "unenhanced_sommerfeld_coefficient_mJ_per_K2_per_mol_of_atoms": 1.09, "density_g_per_cm3": 11.69, "volume_Å3_per_atom": 17.18, "magnetic_order": "ferromagnetic", "kind_of_order_is_decided_in_this_method": false, "net_moment_μB_per_formula_unit": 4.76, "formation_energy_with_spin_orbit_eV_per_atom": -1.157, "band_gap_with_spin_orbit_eV": 0.0, "states_at_fermi_level_with_spin_orbit_per_eV_per_atom": 0.49, "dimensions_of_bonding": 3, "is_polar": false, "nearest_neighbours_Å": {"Mn–Pt": 2.75, "Sc–Pt": 2.8}, "neighbours": {"Sc1": "8 Pt (4 at 2.80 and 4 at 2.84 Å), 1 Mn at 3.05 Å and 5 Sc (4 at 3.27 and 1 at 3.31 Å)", "Sc2": "8 Pt at 2.85 Å and 6 Sc (4 at 3.27, 1 at 3.31 and 1 at 3.33 Å)", "Mn": "8 Pt at 2.75 Å and 2 Sc at 3.05 Å", "Pt1": "8 Sc at 2.85 Å and 6 Pt (4 at 3.27 and 2 at 3.32 Å)", "Pt2": "4 Mn at 2.75 Å, 4 Sc at 2.80 Å and 6 Pt (1 at 2.97, 1 at 3.22 and 4 at 3.27 Å)", "Pt3": "8 Sc (4 at 2.84 and 4 at 2.85 Å) and 6 Pt (1 at 3.22, 4 at 3.27 and 1 at 3.32 Å)"}, "shortest_distances_of_other_pairs_Å": {"Mn–Mn": 3.27}, "lowest_mixture_of_other_formulas": [{"formula": "ScPt", "space_group": "Cmcm", "share_of_atoms": 0.6, "formation_energy_eV_per_atom": -1.32, "structure_is_from": "OQMD"}, {"formula": "ScMnPt2", "space_group": "P4/mmm", "share_of_atoms": 0.4, "formation_energy_eV_per_atom": -1.048, "structure_is_from": "OQMD"}], "energy_above_that_mixture_meV_per_atom": 26}, "notes_on_the_results": {"notes": ["The ScPt in the mixture lies 15 meV per atom below a measured form, which is in space group Pm-3m (COD 1523662).", "The magnetic order is undecided, since the lowest states are too close to rank with confidence."]}, "run_times": {"relaxation_and_ground_state": ["The learned potential PET-OMat, first guess at the structure, which DFT may not use (10 atoms): 11 s on 4 vCPUs (AMD EPYC).", "Our DFT code, r²SCAN single point, 4 runs (10 atoms, spin-polarised): from 11 s (50 k-points) to 43 s (512 k-points) on 4 vCPUs (AMD EPYC), summing to 1.8 min.", "Our DFT code, r²SCAN single point, 8 runs (spin-polarised): from 12 s (20 atoms, 128 k-points, light settings) to 46 s (40 atoms, 64 k-points, light settings) on 16 vCPUs (AMD EPYC), summing to 3.2 min.", "Our DFT code, r²SCAN relaxation, 3 runs (spin-polarised): from 23 s (10 atoms, 256 k-points, 7 steps) to 85 s (20 atoms, 256 k-points, 6 steps) on 16 vCPUs (AMD EPYC), summing to 2.6 min.", "Our DFT code, r²SCAN single point with band energies (10 atoms, 512 k-points, bands at 141 k-points, spin-polarised): 21 s on 16 vCPUs (AMD EPYC).", "Our DFT code, r²SCAN single point with density of states (10 atoms, 100 k-points, 800-point k-mesh for the density of states, spin-polarised): 16 s on 16 vCPUs (AMD EPYC).", "Our DFT code, r²SCAN+SOC single point with density of states (10 atoms, 100 k-points, 800-point k-mesh for the density of states): 21 s on 16 vCPUs (AMD EPYC).", "Together these used 2.0 vCPU-hours."]}}